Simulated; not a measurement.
{"formula": "SrMg2FeH8", "space_group": "P-3m1", "property": "band gap", "method": {"name": "HSE06, without phonons or spin–orbit coupling, but for the values that name the coupling", "program": "dft", "known_error": "In our tests on eight compounds of Cr, Fe, Co or Ni without moments, HSE06's gap was always wider than the measured one, by 0.5 to 2.3 eV, about as much as it lay above plain r²SCAN's."}, "notes": ["If this gap lies between the filled and the empty d levels of Fe, HSE06 may overstate it, since in pyrite it sets such levels over 1 eV farther apart than GW does (Zhang and Jiang, 2021, Front. Chem. 9, 747972)."], "values": {"band_gap_eV": 3.86, "gap_type": "indirect", "valence_top_at": "Γ", "conduction_bottom_at": "M", "least_direct_gap_eV": 3.97, "least_direct_gap_at": "M", "band_gap_with_spin_orbit_eV": 3.86}, "structure": {"cell": {"a": 4.468, "c": 6.539}, "sites": [["Sr", "1a", 0, 0, 0], ["Mg", "2d", "1/3", "2/3", 0.3791], ["Fe", "1b", 0, 0, 0.5], ["H", "2d", "1/3", "2/3", 0.0882], ["H", "6i", 0.1611, 0.8389, 0.643]], "relaxed_in": "r²SCAN", "starting_structure": "a calculated one from the Materials Project"}, "ground_state": {"method": "r²SCAN", "program": "dft", "energy_above_hull_meV_per_atom": 0, "band_gap_eV": 2.25, "magnetic_order": "none"}, "notes_on_the_results": {"notes": ["Spin–orbit coupling doesn't change the gap in r²SCAN on this structure, and so is taken not to change HSE06's."]}, "run_times": {"this_property": ["HSE06 single point with band energies (12 atoms, 100 k-points, bands at 4 k-points): 8 s on 16 vCPUs (AMD EPYC).", "r²SCAN+SOC single point with band energies (12 atoms, 100 k-points, with a search for the band edges over many further k-points): 5 s on 16 vCPUs (AMD EPYC).", "Together these used 3.5 vCPU-minutes.", "Of these, the runs added for a study of the band edges with spin–orbit coupling (methods run: r²SCAN+SOC) used 80 vCPU-seconds.", "A calculation may also rest on runs that weren't added for it."]}}